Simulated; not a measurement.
{"formula": "AgCd2(BO3)2", "space_group": "P-1", "property": "relaxed structure and formation energy", "method": {"name": "r²SCAN", "program": "dft", "known_error": "On oxides and halides in our tests, it missed measured formation enthalpies by 0.07 eV per atom and volumes by 1% on average. Its competing phases and elements may have used any of our builds. Put on one zero, their energies agreed within 0.13 meV per atom in nine of ten, but about one magnetic run in fifty ended in another state."}, "notes": ["A learned potential took the relaxation's first steps, and DFT finished it. No distortion of lower symmetry was looked for, except any that an order of spins or orbitals brings, so the crystal may be unstable against one.", "The hull is built from a list of measured and predicted phases of these elements, in the same method. Most of those were relaxed by a learned potential and then loosely by DFT, which in a few left the potential's cell as it was.", "In our tests the cohesive energies of 22 transition metals missed by 0.4 eV per atom on average, and a compound carries its elements' errors in proportion.", "A label such as O1 counts that element's sites, in the structure's order.", "The formation energy is relative to fcc Ag, hcp Cd, α-rhombohedral B and O₂ molecules.", "Our list of phases has no other structure of this formula, so none was compared.", "Its gap is called direct or indirect in the zone of the magnetic cell, which is twice as large as the crystal's primitive cell and folds its bands.", "r²SCAN can choose the wrong magnetic order, or give one to a crystal that really has none."], "caution": "Some of these results are doubtful; see the notes after them.", "structure": {"cell": {"a": 4.824, "b": 5.493, "c": 5.985, "alpha": 96.72, "beta": 111.96, "gamma": 111.88}, "sites": [["Ag", "1a", 0, 0, 0], ["Cd", "2i", 0.4282, 0.6579, 0.2637], ["B", "2i", 0.2801, 0.7339, 0.7485], ["O", "2i", 0.1313, 0.5164, 0.8222], ["O", "2i", 0.2212, 0.9594, 0.7566], ["O", "2i", 0.4758, 0.2657, 0.3256]], "relaxed_in": "r²SCAN", "before_relaxation": {"source": "a calculated one from the Alexandria database", "space_group": "P-1", "cell": {"a": 4.913, "b": 5.593, "c": 6.064, "alpha": 96.77, "beta": 110.7, "gamma": 112.17}, "sites": [["Ag", "1a", 0, 0, 0], ["Cd", "2i", 0.4161, 0.6519, 0.2612], ["B", "2i", 0.2882, 0.7398, 0.7522], ["O", "2i", 0.133, 0.5239, 0.8235], ["O", "2i", 0.2346, 0.9651, 0.7605], ["O", "2i", 0.4716, 0.2648, 0.3233]]}}, "values": {"formation_energy_eV_per_atom": -1.66, "energy_above_hull_meV_per_atom": 50, "cohesive_energy_eV_per_atom": 4.79, "band_gap_eV": 0.71, "gap_is_direct": false, "least_direct_gap_eV": 0.86, "density_g_per_cm3": 5.74, "volume_Å3_per_atom": 11.84, "magnetic_order": "antiferromagnetic", "kind_of_order_is_decided_in_this_method": true, "net_moment_μB_per_formula_unit": 0.0, "dimensions_of_bonding": 3, "is_polar": false, "nearest_neighbours_Å": {"B–O": 1.36, "Ag–O": 2.14, "Cd–O": 2.2}, "neighbours": {"Ag": "4 O (2 at 2.14 and 2 at 2.17 Å) [AgO₄ square, angles 86 to 94°]", "Cd": "6 O (5 at 2.20 to 2.34 and 1 at 2.81 Å) [1 more O at 3.23 Å]", "B": "3 O (1 at 1.36, 1 at 1.37 and 1 at 1.40 Å)", "O1": "1 B at 1.36 Å and 3 Cd (1 at 2.32, 1 at 2.34 and 1 at 2.81 Å)", "O2": "1 B at 1.37 Å, 1 Ag at 2.14 Å and 1 Cd at 2.20 Å", "O3": "1 B at 1.40 Å, 1 Ag at 2.17 Å and 2 Cd at 2.28 and 2.31 Å"}, "shortest_distances_of_other_pairs_Å": {"Cd–B": 2.99, "Ag–Cd": 3.24, "Cd–Cd": 3.47}, "lowest_mixture_of_other_formulas": [{"formula": "Cd2B2O5", "space_group": "P-1", "share_of_atoms": 0.818, "formation_energy_eV_per_atom": -2.055, "structure_is_from": "the Materials Project"}, {"formula": "AgO", "space_group": "P2_1/c", "share_of_atoms": 0.182, "formation_energy_eV_per_atom": -0.156, "structure_is_from": "the Materials Project"}], "energy_above_that_mixture_meV_per_atom": 50}, "notes_on_the_results": {"notes": ["Through its 4 O, Ag shares corners with 6 Cd and 4 B. Through its 6 O, Cd shares edges with 3 Cd and 1 B, and corners with 3 Ag, 2 Cd (Cd–O–Cd 140°) and 4 B. Through its 3 O, B shares an edge with 1 Cd, and corners with 2 Ag and 4 Cd.", "Without a U, the gap in r²SCAN of a compound with moments on an open d shell can be several times too narrow."]}, "run_times": {"relaxation_and_ground_state": ["The learned potential PET-MAD, first guess at the structure, which DFT may not use (11 atoms): 15 s on 4 vCPUs (AMD EPYC).", "r²SCAN single point, 6 runs (11 atoms): from 18 s (100 k-points, light settings) to 28 s (96 k-points, spin-polarised, light settings) on 4 vCPUs (Intel Xeon), summing to 2.1 min.", "r²SCAN single point, 10 runs (spin-polarised): from 6 s (22 atoms, 50 k-points, light settings) to 31 s (11 atoms, 384 k-points) on 16 vCPUs (Intel Xeon), summing to 2.4 min.", "r²SCAN relaxation (11 atoms, 150 k-points, spin-polarised, 6 steps): 21 s on 16 vCPUs (Intel Xeon).", "r²SCAN single point with band energies, 2 runs (22 atoms, 168 k-points, spin-polarised): 41 s (bands at 45 k-points) and 82 s (bands at 249 k-points) on 16 vCPUs (Intel Xeon).", "Together these used 86 vCPU-minutes."]}}